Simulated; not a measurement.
{"formula": "Bi4Si3O12", "space_group": "I-43d", "property": "quasiparticle band gap", "method": {"name": "G₀W₀ from r²SCAN, without phonons or spin–orbit coupling, but for the values that name the coupling", "program": "dft", "known_error": "In our tests on nine simple compounds of Tl, Pb or Bi, G₀W₀ from r²SCAN was 0.3 eV too wide on average with spin–orbit coupling."}, "notes": ["Those differ slightly, which adds to the error of any difference between the runs, and can by itself fail a check.", "For the gap with spin–orbit coupling, each band edge is moved as the coupling moves it in r²SCAN.", "Excitons absorb light below this gap: by some tens of meV in a covalent semiconductor, by up to several tenths of an eV in an oxide, and by 1 to 4 eV where molecular ions or separate groups, such as NO₂⁻ or VO₄³⁻, hold them.", "The DFT code gives the quasiparticle levels, and our own scripts extrapolate them in plane waves and k-points and interpolate them onto a denser mesh of k-points.", "Coordinates of k are in the reciprocal axes of the conventional cell."], "caution": "The crystal's structure or ground state is in some doubt; see the notes after the results.", "values": {"band_gap_eV": 6.15, "gap_type": "indirect, but nearly direct", "valence_top_at": "H", "conduction_bottom_at": "near k = (0.53, 0, 0)", "least_direct_gap_eV": 6.23, "least_direct_gap_at": "near k = (0.81, 0, 0)", "numerical_error_eV": 0.08, "quasiparticle_weight_at_valence_top": 0.79, "quasiparticle_weight_at_conduction_bottom": 0.83, "gap_between_the_same_states_in_r²SCAN_eV": 4.57, "gap_between_the_same_states_with_bare_exchange_eV": 12.4, "band_gap_with_spin_orbit_eV": 5.55, "conduction_bottom_with_spin_orbit_at": "near k = (0.79, 0.21, 0.17)", "least_direct_gap_with_spin_orbit_eV": 5.62}, "measured": ["Measured: optical gap 4.35 eV (single crystal, transmission cut-off wavelength)."], "structure": {"cell": {"a": 10.312}, "sites": [["Bi", "16c", 0.0839, 0.0839, 0.0839], ["Si", "12a", 0.375, 0, 0.25], ["O", "48e", 0.0379, 0.1178, 0.6904]], "relaxed_in": "r²SCAN", "starting_structure": "a measured one from the Crystallography Open Database"}, "ground_state": {"method": "r²SCAN", "program": "dft", "energy_above_hull_meV_per_atom": 0, "band_gap_eV": 4.57, "band_gap_with_spin_orbit_eV": 3.97, "magnetic_order": "none"}, "notes_on_the_results": {"notes": ["At their nearest, the two edges' k-points lie 0.28 Å⁻¹ apart.", "On 16 k-points, with the screening and the empty bands cut off at 100 eV, G₀W₀'s gap is an unconverged 5.75 eV. Extrapolating the mesh, from 8 and 16 points, changes that by 0.00 eV. Extrapolating the basis, by runs with harder PAW files and cutoffs of up to 260 eV on a coarser mesh, and by a remainder that is fitted to higher cutoffs in small cells, changes it by +0.40 eV. The numerical error is about ±0.08 eV, mostly from the basis.", "The remaining notes are on the crystal's structure and ground state.", "The ground state's band edges weren't searched for again with spin–orbit coupling, so its gap with that may be too wide."]}, "run_times": {"this_property": ["G₀W₀@r²SCAN quasiparticle energies with their ground state, 2 runs (38 atoms, 1,389 bands, 100 eV screening cutoff): 30 s (2×2×2 k-mesh) and 80 s (16 k-points) on 16 vCPUs.", "G₀W₀@r²SCAN quasiparticle energies with their ground state (38 atoms, 1 k-point, 1,389 bands, 100 eV screening cutoff): 19 s on 4 vCPUs (AMD EPYC).", "G₀W₀@r²SCAN quasiparticle energies with their ground state, 2 runs (38 atoms, 1 k-point): 1.9 min (1,515 bands, 105 eV screening cutoff) and 3.7 min (2,814 bands, 165 eV screening cutoff) on 16 vCPUs.", "G₀W₀@r²SCAN quasiparticle energies with their ground state (38 atoms, 1 k-point, 5,395 bands, 260 eV screening cutoff): 6.9 min on 60 vCPUs (AMD EPYC).", "r²SCAN single point with band energies, 2 runs (38 atoms, 3×3×3 k-mesh, bands at 1 k-point): 14 to 21 s each on 4 vCPUs (Intel Xeon 6975P-C).", "r²SCAN+SOC single point with band energies (38 atoms, 3×3×3 k-mesh, with a search for the band edges over many further k-points): 4 s on one H100 GPU.", "Together these used 8.9 vCPU-hours and 4 s of an H100."]}}